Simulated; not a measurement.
{"title": "The resistivity that dilute Pb adds to Ta", "method": "Plane-wave PAW DFT in our DFT code, at 570 eV with a Fermi–Dirac smearing of 0.1 eV. In a small cell of 64 sites, r²SCAN relaxed each defect from one or more shaken starts with no symmetry, and the lowest end was searched for lower electronic and magnetic states in each functional but LAK, which is run without spin, and only where r²SCAN finds no moment. A moment that gains under 0.01 eV is dropped. That form, and up to two within 0.2 eV of it, were then relaxed with their symmetry held in a large cell of 216 sites at the crystal's own lattice, which chose between them. The resistivity is that of a lone defect in the infinite metal, to all orders in the large cell's self-consistent potential (on 4×4×4 k-points), and is averaged over its equivalent sites and orientations. One at.% is one defect for each 100 of the crystal's atoms. PBEsol, RPBE and LAK take the same structure, scaled to their own volume of the crystal. It's the cold, dilute limit, with no phonons, clusters or Kondo effect, and with no spin–orbit coupling unless that is named.", "our tests": "In our r²SCAN tests on about ten symmetric defects in six good metals, a denser mesh or a smearing of 0.04 eV changed the resistivity by at most 2%, and a cell of half the size by at most 4% (or 5% for one very weak scatterer). On 28 impurities' places, about twice as many fresh starts of the same kinds found nothing lower by more than about 0.01 eV, but other kinds of start often did. The functionals' spread is no bound on the error. Where H, B, C, N, O, F, P, S, Cl or Ar stands for a host atom, it was also searched from farther off that site. That found a lower form or pair at about one site in five, as their records say. Other guests had that search only in a few roomy hosts. About 600 of the searched sites also had a wider search in VASP, which led to a still lower form or pair at about 4% of them, so some of the rest probably have one too.", "lab check": "This method passed its lab check on elemental metals. The main method differed from the measured residual resistivities of 67 solutes and vacancies, in 12 elemental metals, by 30% on average, where our limit for passing is 35%. The 6 vacancies were off by a factor of 1.6 on average (5 too high), and the 12 solutes in cobalt by a factor of 1.6 on average (11 too low). The worst was a magnetic solute, too low by a factor of 4.9 in r²SCAN, but within a quarter in three other functionals. The main method differed from 6 less certain values, among them Ru's only two, by a factor of 2.3 on average. We found no measurement for Rh, Ir or a compound.", "host": {"formula": "Ta", "structure": "bcc", "space group": "Im-3m (229)", "a, b and c in r²SCAN, Å": [3.305, 3.305, 3.305]}, "defects": [{"defect": "Pb on the Ta site", "the added resistivity in the dilute limit, in µΩ·cm per at.%, as a mean over directions": {"r²SCAN": 7.1, "PBEsol": 6.6, "RPBE": 7.1, "LAK": 8.31}, "the methods' range, as % of their mean": 23, "that resistivity from the small cell, in r²SCAN": {"relaxed": 6.68, "with the host's atoms left on their sites": 5.62, "relaxed, with spin–orbit coupling": 6.82}, "the relaxed defect, in r²SCAN": {"nearest atoms' distances from it, Å (and those of their sites in the perfect crystal)": ["8 Ta at 2.97 (2.86)", "6 Ta at 3.32 (3.31)"], "largest move of a host atom, Å": 0.11, "swelling of the crystal at a fixed number of sites, Å³, from the stress": 5.4, "Bader charge, e": -0.9}, "search": {"starts": 1}}], "series": ["The resistivity of Pb in place of an atom in conductors for wiring", "The resistivity of foreign atoms on the Ta site of Ta"], "structures, in r²SCAN": {"crystal": {"primitive vectors, Å": [[-1.6527, 1.6527, 1.6527], [1.6527, -1.6527, 1.6527], [1.6527, 1.6527, -1.6527]], "atoms, Å": ["Ta 0 0 0"], "supercell, in primitive vectors": [[6, 0, 0], [0, 6, 0], [0, 0, 6]]}, "Pb on the Ta site": {"place in the crystal, Å": [0.0, 0.0, 0.0], "nearest atoms, from there": ["Pb 0 0 0", "Ta 1.717 1.717 -1.717", "Ta -1.717 -1.717 1.717", "Ta 1.717 -1.717 1.717", "Ta -1.717 1.717 -1.717", "Ta -1.717 1.717 1.717", "Ta 1.717 1.717 1.717", "Ta 1.717 -1.717 -1.717", "Ta -1.717 -1.717 -1.717", "Ta 3.322 0 0", "Ta -3.322 0 0", "Ta 0 3.322 0", "Ta 0 0 3.322", "Ta 0 -3.322 0", "Ta 0 0 -3.322", "Ta 0 -3.31 3.31", "Ta 0 3.31 -3.31", "Ta -3.31 0 3.31", "Ta 3.31 3.31 0", "Ta 3.31 0 3.31", "Ta -3.31 3.31 0", "Ta 0 3.31 3.31", "Ta 0 -3.31 -3.31", "Ta 3.31 0 -3.31", "Ta 3.31 -3.31 0", "Ta -3.31 0 -3.31", "Ta -3.31 -3.31 0"]}}, "run_times": ["r²SCAN relaxation of the perfect crystal in our DFT code (1 atoms): 8 s on 8 vCPUs (AMD EPYC).", "r²SCAN relaxations from several starts, without symmetry, in our DFT code (64 atoms): 1,497 s on 16 vCPUs (Intel Xeon 6975P-C).", "r²SCAN search for lower electronic states in our DFT code, in which at least one calculation stopped for want of memory: 1,108 s on 16 vCPUs (AMD EPYC).", "r²SCAN search for lower electronic states in our DFT code (64 atoms): 90 s on one H100.", "PBEsol stresses of the perfect crystal, for its volume, in our DFT code (1 atoms): 8 s on 8 vCPUs (AMD EPYC).", "PBEsol search for lower electronic states in our DFT code, in which at least one calculation stopped for want of memory: 400 s on 16 vCPUs (AMD EPYC).", "PBEsol search for lower electronic states in our DFT code (64 atoms): 403 s on 32 vCPUs (AMD EPYC).", "RPBE stresses of the perfect crystal, for its volume, in our DFT code (1 atoms): 8 s on 8 vCPUs (AMD EPYC).", "RPBE search for lower electronic states in our DFT code (64 atoms): 573 s on 16 vCPUs (Intel Xeon).", "r²SCAN relaxation in our DFT code (216 atoms): 449 s on 16 vCPUs (Intel Xeon 6975P-C).", "r²SCAN residual resistivity in our DFT code, in which at least one calculation stopped for want of memory: 847 s on 16 vCPUs (Intel Xeon 6975P-C).", "r²SCAN residual resistivity in our DFT code (216 atoms): 42 s on one H100.", "PBEsol residual resistivity in our DFT code, in which at least one calculation stopped for want of memory: 628 s on 16 vCPUs (Intel Xeon 6975P-C).", "PBEsol residual resistivity in our DFT code (216 atoms): 31 s on one H100.", "RPBE residual resistivity in our DFT code, in which at least one calculation stopped for want of memory: 609 s on 16 vCPUs (Intel Xeon 6975P-C).", "RPBE residual resistivity in our DFT code (216 atoms): 33 s on one H100.", "LAK stresses of the perfect crystal, for its volume, in our DFT code (1 atoms): 8 s on 8 vCPUs (AMD EPYC).", "LAK residual resistivity in our DFT code, in which at least one calculation stopped for want of memory: 172 s on 16 vCPUs (Intel Xeon).", "LAK residual resistivity in our DFT code (216 atoms): 40 s on one H100.", "r²SCAN residual resistivity in our DFT code, 2 runs (64 atoms): 119 to 155 s each on 16 vCPUs (AMD EPYC 9755, Intel Xeon 6975P-C).", "r²SCAN+SOC residual resistivity in our DFT code (64 atoms): 508 s on 16 vCPUs (AMD EPYC 9R45).", "r²SCAN single point on the perfect supercell in our DFT code, 2 runs (64 to 216 atoms): 75 to 311 s each on 16 vCPUs (Intel Xeon, Intel Xeon 6975P-C).", "PBEsol single point on the perfect supercell in our DFT code (216 atoms): 241 s on 16 vCPUs (Intel Xeon 6975P-C).", "RPBE single point on the perfect supercell in our DFT code (216 atoms): 141 s on 16 vCPUs (AMD EPYC).", "r²SCAN stresses of the perfect crystal, for its volume, in our DFT code (1 atoms): 9 s on 8 vCPUs (AMD EPYC)."]}